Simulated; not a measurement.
{"formula": "FePtSb6", "space_group": "C2/m", "property": "effective masses", "method": {"name": "r²SCAN+rVV10 without spin–orbit coupling or phonons, as the bare bands' conductivity masses, averaged over each edge's carriers at 300 K", "program": "The DFT code and BoltzTraP2 26.3.1", "known_error": "We have no test on the edges of a gap that may lie between d levels, whose masses depend strongly on the functional."}, "notes": ["A carrier's mass is the harmonic mean over directions.", "The distance to the next band is the least at one k-point, among the states within 0.1 eV of the edge.", "A density-of-states mass gives the effective density of states at 300 K, and can lie under the conductivity mass where a band isn't parabolic.", "Coordinates of k are in the reciprocal axes of the conventional cell.", "The remaining notes are on the crystal's structure and ground state.", "Without spin–orbit coupling, a narrow gap in r²SCAN+rVV10 of a compound of Sb, Te, Hg or Tl can be too wide as well as too narrow."], "caution": "Some of these results are doubtful; see the notes after them.", "structure": {"cell": {"a": 13, "b": 9.189, "c": 9.207, "beta": 134.86}, "sites": [["Fe", "4e", 0.25, 0.25, 0], ["Pt", "4f", 0.25, 0.25, 0.5], ["Sb", "4i", 0.151, 0, 0.3014], ["Sb", "4i", 0.1745, 0, 0.0148], ["Sb", "8j", 0.0099, 0.3442, 0.8478], ["Sb", "8j", 0.155, 0.1627, 0.6651]], "relaxed_in": "r²SCAN+rVV10", "starting_structure": "a calculated one from the Alexandria database"}, "values": {"electron_mass_mₑ": 0.3, "electron_masses_by_direction_mₑ": {"normal to the ab plane": 0.21, "along b": 0.3, "along a": 0.51}, "electron_density_of_states_mass_mₑ": 0.52, "effective_density_of_conduction_states_at_300_K_per_cm3": 9.4e+18, "conduction_bottom_at": "Γ", "distance_to_the_next_conduction_band_eV": 0.0, "hole_mass_mₑ": 0.099, "hole_masses_by_direction_mₑ": {"at 9° from the normal to the ab plane": 0.069, "along b": 0.11, "at 9° from a": 0.15}, "hole_density_of_states_mass_mₑ": 0.088, "effective_density_of_valence_states_at_300_K_per_cm3": 6.6e+17, "valence_top_at": "Γ", "distance_to_the_next_valence_band_eV": 0.44}, "ground_state": {"method": "r²SCAN+rVV10", "program": "dft", "energy_above_hull_meV_per_atom": 0, "magnetic_order": "none"}, "notes_on_the_results": {"notes": ["HSE06 puts the conduction bottom near k = (0.45, 0, −0.2), so the electrons' masses may differ from these."]}, "run_times": {"this_property": ["r²SCAN+rVV10 single point with band energies, 6 runs (16 atoms, 4×4×4 k-mesh): from 17 s (bands at 55 k-points) to 36 s (bands at 320 k-points) on 16 vCPUs, summing to 2.9 min.", "BoltzTraP2, band interpolation and Boltzmann transport (16 atoms, 5 bands, 747 irreducible k-points): 38 s on 4 vCPUs (Intel Xeon).", "Together these used 49 vCPU-minutes."]}}